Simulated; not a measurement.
{"formula": "CrFeSb", "space_group": "F-43m", "property": "relaxed structure and formation energy", "method": {"name": "r²SCAN", "program": "dft", "known_error": "On magnetic metals in our tests, it missed measured formation enthalpies by 0.08 eV per atom and volumes by 2% on average. Its competing phases and elements may have used any of our builds. Put on one zero, their energies agreed within 0.13 meV per atom in nine of ten, but about one magnetic run in fifty ended in another state."}, "notes": ["A learned potential took the relaxation's first steps, and DFT finished it. No distortion of lower symmetry was looked for, except any that an order of spins or orbitals brings, so the crystal may be unstable against one.", "The values with spin–orbit coupling rest on a further run, with no atom moved and the spins started along c. All the others leave it out.", "The hull is built from a list of measured and predicted phases of these elements, in the same method. Most of those were relaxed by a learned potential and then loosely by DFT, which in a few left the potential's cell as it was.", "In our tests the cohesive energies of 22 transition metals missed by 0.4 eV per atom on average, and a compound carries its elements' errors in proportion.", "The states at the Fermi level are averaged over about 0.1 eV.", "Our list of phases has no other structure of this formula, so none was compared.", "r²SCAN puts the magnetic metals Cr, Fe and Co too low in energy beside many of their compounds, so one that has been made can seem unstable, most of all where that element is among its competing phases. In our tests, the formation energies of CoSb, Co₂P, Zr₂Co, HfCo₂, FeGe, FeSi and Cr₃Si lay about 0.1 to 0.2 eV per atom above measured ones, but those of Pt's alloys with Cr or Fe (CrPt₃, FePt, FePt₃ and Fe₃Pt) lay about as far below.", "r²SCAN can give a metal moments that are too large, or that the real one lacks, and can choose the wrong order.", "r²SCAN's large moments on Cr made several metals' volumes over 5% too large in our tests."], "values": {"formation_energy_eV_per_atom": 0.084, "energy_above_hull_meV_per_atom": 182, "cohesive_energy_eV_per_atom": 3.48, "band_gap_eV": 0.0, "states_at_fermi_level_per_eV_per_atom": 0.63, "unenhanced_sommerfeld_coefficient_mJ_per_K2_per_mol_of_atoms": 1.47, "density_g_per_cm3": 6.95, "volume_Å3_per_atom": 18.29, "magnetic_order": "ferrimagnetic", "kind_of_order_is_decided_in_this_method": true, "net_moment_μB_per_formula_unit": 1.07, "formation_energy_with_spin_orbit_eV_per_atom": 0.087, "band_gap_with_spin_orbit_eV": 0.0, "states_at_fermi_level_with_spin_orbit_per_eV_per_atom": 0.62, "dimensions_of_bonding": 3, "is_polar": false, "nearest_neighbours_Å": {"Cr–Fe": 2.61, "Fe–Sb": 2.61}, "neighbours": {"Cr": "4 Fe at 2.61 Å and 6 Sb at 3.02 Å", "Fe": "4 Cr at 2.61 Å and 4 Sb at 2.61 Å", "Sb": "4 Fe at 2.61 Å and 6 Cr at 3.02 Å"}, "lowest_mixture_of_other_formulas": [{"formula": "CrSb", "space_group": "P6_3/mmc", "share_of_atoms": 0.667, "formation_energy_eV_per_atom": -0.147, "structure_is_from": "the Materials Project"}, {"formula": "Fe", "share_of_atoms": 0.333}], "energy_above_that_mixture_meV_per_atom": 182}, "structure": {"cell": {"a": 6.032}, "sites": [["Cr", "4a", 0, 0, 0], ["Fe", "4c", 0.25, 0.25, 0.25], ["Sb", "4b", 0.5, 0.5, 0.5]], "relaxed_in": "r²SCAN", "before_relaxation": {"source": "a calculated one from the Open Quantum Materials Database", "space_group": "F-43m", "cell": {"a": 5.801}, "sites": [["Cr", "4a", 0, 0, 0], ["Fe", "4c", 0.25, 0.25, 0.25], ["Sb", "4b", 0.5, 0.5, 0.5]]}}, "notes_on_the_results": {"notes": ["The formation energy is relative to antiferromagnetic bcc Cr, ferromagnetic bcc Fe and rhombohedral Sb.", "The relaxed crystal is itself among the listed phases, one built by analogy with a form of VFeSb."]}, "run_times": {"relaxation_and_ground_state": ["The learned potential PET-OMat, first guess at the structure, which DFT may not use (3 atoms): 11 s on 4 vCPUs (Intel Xeon).", "r²SCAN single point (3 atoms, 6×6×6 k-mesh, spin-polarised): 25 s on 4 vCPUs (Intel Xeon).", "r²SCAN relaxation (3 atoms, 9×9×9 k-mesh, spin-polarised, 5 steps): 10 s on 4 vCPUs (AMD EPYC).", "r²SCAN relaxation, 2 runs (spin-polarised): 9 s (3 atoms, 16×16×16 k-mesh, 4 steps) and 12 s (6 atoms, 360 k-points, 6 steps) on 16 vCPUs (AMD EPYC).", "r²SCAN single point, 10 runs (spin-polarised): from 6 s (3 atoms, 9×9×9 k-mesh, light settings) to 33 s (12 atoms, 256 k-points, light settings) on 4 vCPUs, summing to 2.8 min.", "r²SCAN single point with band energies (3 atoms, 16×16×16 k-mesh, bands at 145 k-points, spin-polarised): 20 s on 4 vCPUs (AMD EPYC).", "r²SCAN single point with density of states (3 atoms, 14×14×14 k-mesh, spin-polarised): 18 s on 4 vCPUs (Intel Xeon).", "r²SCAN+SOC single point with density of states (3 atoms, 14×14×14 k-mesh): 27 s on 16 vCPUs (Intel Xeon).", "Together these used 29 vCPU-minutes."]}}